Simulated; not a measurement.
{"formula": "PdSe2O5", "space_group": "C2/c", "property": "point defect", "of": {"defect": "interstitial Cu"}, "method": {"name": "HSE06 supercell at one k-point, with the atoms held where r²SCAN+rVV10 left them after a search in PBEsol, and corrected for its size", "program": "VASP 6.6.1, with our DFT code for the band gap and the permittivities, and pydefect 0.10.1 for the correction", "known_error": "This sort of defect wasn't checked systematically, but donors' levels deeper than 0.1 eV were 0.3 eV from measured ones on average, and anion vacancies' 0.5 eV."}, "notes": ["Charges from +3 to −1 were calculated, in a supercell of 80 atoms whose images lie 10.4 Å apart. There, at one mean-value k-point, away from Γ, VASP relaxed ten defect structures with PBEsol, and then, with r²SCAN+rVV10, the best at each charge that the defect held. A relaxation stops, often at its first step in the second functional, once it is predicted to gain under 4 meV more in the first or 8 meV in the second, and that gain is counted. One that runs out of steps may have up to 50 meV left. The size correction (after Kumagai and Oba) uses a static permittivity of 5.7 to 8.3 by axis.", "Where Cu has a partly filled d or f shell, its levels are less sure, since its structures and spins come from semilocal functionals, and a hybrid too can misplace such a shell.", "Each charge's spin was chosen at a k-point that splits degenerate levels, and in PBEsol unless another came close there, so a higher one may be the true one. Only its likeliest places were calculated, so a lower one may have been missed. Only the nearest neighbours are listed, so longer bonds may be left out.", "In such a compound of Pd, HSE06's gap may be too wide as well as too narrow, and the levels' depths err with it.", "The remaining notes are on the crystal's structure and ground state.", "In our tests on compounds of Rh, Ir, Pd, Pt or Au with oxygen or a halogen, the gap in r²SCAN+rVV10 was typically 30 to 50% narrower than HSE06's, which may itself be too wide."], "values": {"host_band_gap_eV": 2.85, "stable_charges": [1, 0], "further_charges_may_be_stable": true, "transition_levels": [{"charges": "+1/0", "above_valence_band_eV": 2.1, "below_conduction_band_eV": 0.75}]}, "structure": {"cell": {"a": 12.172, "b": 5.598, "c": 7.065, "beta": 107.59}, "sites": [["Pd", "4a", 0, 0, 0], ["Se", "8f", 0.1397, 0.4115, 0.3208], ["O", "4e", 0, 0.5509, 0.25], ["O", "8f", 0.1296, 0.2299, 0.1266], ["O", "8f", 0.1292, 0.2314, 0.5076]], "relaxed_in": "r²SCAN+rVV10", "starting_structure": "a measured one from the Crystallography Open Database"}, "ground_state": {"method": "r²SCAN+rVV10", "program": "our DFT code", "energy_above_hull_meV_per_atom": 0, "magnetic_order": "none"}, "notes_on_the_results": {"notes": ["VASP then ran HSE06 on two of the defect's structures and on the perfect cell, with the atoms held. Those are the states that were stable in r²SCAN or might become so, with any other spin that lay lowest in PBEsol but that neither of the two could hold, and the hybrid hasn't tested any other charge. The valence-band top is the perfect cell's highest level, moved by r²SCAN's step from its k-point to the true top, and the gap of 2.9 eV is HSE06's by our DFT code.", "As the Fermi level rises through the gap, the defect's charge goes from +1 to 0. (+1/0) lies 2.10 eV above the valence-band top and 0.75 eV below the conduction-band bottom. No negative state was found to be stable in the gap (but no starting structure put a second electron into the first one's distortion).", "Counting from the valence-band top, the study from r²SCAN+rVV10's energies, in the same gap, has (+1/0) at 2.01 eV. That study's energy at a charge of 0 isn't plain r²SCAN's, whose self-interaction tends to spread a carrier. The trapped electron's energy is taken from its orbital, as calculated in the same structure without that carrier.", "At a charge of +1, it has 2 O at 1.89 Å. At a charge of 0, with one unpaired electron and 79% of the atoms' spin on one Pd, it has 2 O at 1.89 Å.", "With self-interaction taken out, the study in r²SCAN traps an electron 0.85 eV from the conduction-band bottom, at a charge of 0. Methods can differ by half an eV or more on such a carrier, even on one structure."]}, "run_times": {"this_property": ["Our DFT code, r²SCAN single point, 2 runs (16 atoms): 14 s (48 k-points) and 14 s (200 k-points) on 4 vCPUs.", "Our DFT code, r²SCAN single point with band energies (16 atoms, 48 k-points, bands at 88 k-points): 10 s on 16 vCPUs (AMD EPYC).", "Our DFT code, r²SCAN single point with band energies, 2 runs (16 atoms): 13 s (48 k-points, bands at 26 k-points) and 14 s (108 k-points, bands at 4 k-points) on 4 vCPUs.", "Our DFT code, HSE06 single point with band energies (16 atoms, 75 k-points, bands at 2 k-points): 1.8 min on 16 vCPUs (AMD EPYC).", "Our DFT code, r²SCAN DFPT Γ-point phonons, permittivity and Born charges with their ground state (16 atoms, 120 k-points, further k-points of its own for the field's response): 1.9 min on 16 vCPUs (AMD EPYC).", "pydefect, finite-size charge corrections, 16 runs: 2 to 3 s each on 4 vCPUs (AMD EPYC), summing to 44 s.", "Its runs, timed or not, include those on the perfect crystal, and the semilocal search for the defect's structures."]}}